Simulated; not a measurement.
{"formula": "V2CrIr2CuAl2", "space_group": "P-4m2", "property": "electric field gradients and quadrupole couplings", "method": {"name": "r²SCAN", "program": "dft", "known_error": "These runs use the DFT code's usual PAW data, as the ground state did."}, "notes": ["The gradients are for atoms at rest. Vzz is the tensor's principal value of largest size. A coupling is the size of eQVzz/h, for the isotope's tabulated quadrupole moment Q (Stone, IAEA, INDC(NDS)-0833, 2021). A site's number counts its element's sites in the structure's order.", "Spin–orbit coupling is left out, which can move the gradients at and beside Ir. In our tests it moved some heavy elements' by next to nothing, and Bi's in Bi₂Se₃ by over half.", "The gradients are those of the magnetic state, whose order, uneven filling of the orbitals or slight distortion can give a site a gradient or an asymmetry that the structure's symmetry forbids. Where it makes a site's atoms differ, the largest is given. An NQR line leaves out the hyperfine field of that order, which would split it.", "The remaining notes are on the crystal's structure and ground state.", "r²SCAN puts the magnetic metals Cr, Fe and Co too low in energy beside many of their compounds, so one that has been made can seem unstable, most of all where that element is among its competing phases.", "r²SCAN can give a metal moments that are too large, or that the real one lacks, and can choose the wrong order."], "caution": "Some of these results are doubtful; see the notes after them.", "structure": {"cell": {"a": 4.192, "c": 6.04}, "sites": [["V", "2g", 0, 0.5, 0.2375], ["Cr", "1a", 0, 0, 0], ["Ir", "1b", 0.5, 0.5, 0], ["Ir", "1d", 0, 0, 0.5], ["Cu", "1c", 0.5, 0.5, 0.5], ["Al", "2g", 0, 0.5, 0.7407]], "relaxed_in": "r²SCAN", "starting_structure": "a calculated one from the Open Quantum Materials Database"}, "values": {"sites": {"V": {"Vzz_1e21_V_per_m2": -1.65, "asymmetry": 0.82, "isotope": "51V", "quadrupole_coupling_size_MHz": 2.07, "highest_NQR_line_MHz": 0.412}, "Cr": {"Vzz_1e21_V_per_m2": -0.57, "asymmetry": 0.0, "isotope": "53Cr", "quadrupole_coupling_size_MHz": 2.06, "highest_NQR_line_MHz": 1.03}, "Ir1": {"Vzz_1e21_V_per_m2": 4.73, "asymmetry": 0.0, "Vzz_axis": "along c", "isotope": "191Ir", "quadrupole_coupling_size_MHz": 93.3, "highest_NQR_line_MHz": 46.6}, "Ir2": {"Vzz_1e21_V_per_m2": -5.53, "asymmetry": 0.0, "Vzz_axis": "along c", "isotope": "191Ir", "quadrupole_coupling_size_MHz": 109, "highest_NQR_line_MHz": 54.6}, "Cu": {"Vzz_1e21_V_per_m2": 0.01}, "Al": {"Vzz_1e21_V_per_m2": -0.96, "asymmetry": 0.67, "isotope": "27Al", "quadrupole_coupling_size_MHz": 3.41, "highest_NQR_line_MHz": 0.953}}}, "ground_state": {"method": "r²SCAN", "program": "dft", "energy_above_hull_meV_per_atom": 62, "magnetic_order": "antiferromagnetic"}, "notes_on_the_results": {"notes": ["By Löwdin's projections in the DFT code, Ir1's d orbitals hold 7.98 electrons, and dxy + dx²−y² − (dxz + dyz)/2 − dz² is −0.08, with z along the axis of Vzz; Ir2's d orbitals hold 8.12 electrons, and dxy + dx²−y² − (dxz + dyz)/2 − dz² is +0.08, with z along the axis of Vzz. These counts move charge from anions to cations, so they compare only between sites with like neighbours, and to about 0.03 electron. A positive imbalance makes Vzz more positive, but uneven p orbitals, which aren't counted, often outweigh it.", "The gradient at Ir1 and Ir2 is less sure than the known error says.", "At V, Cr, Cu and Al, a coarser mesh of k-points may change the gradient by up to a quarter, or by 0.04 × 10²¹ V/m² where it is small.", "At Cu the asymmetry comes out as 0.00, and 63Cu's coupling and highest NQR line as 0.059 and 0.03 MHz. Only Vzz is given as a value, and it shows only that the gradient is near zero, since in a metal so small a one may be mostly the k-mesh's noise.", "Where the asymmetry is near 1, Vzz's sign and axis say little."]}, "run_times": {"this_property": ["r²SCAN single point with electric field gradients (16 atoms, 968 k-points, spin-polarised): 1.7 min on 16 vCPUs (Intel Xeon).", "r²SCAN single point with electric field gradients on a coarser k-mesh as a check (16 atoms, 392 k-points, spin-polarised): 3.7 min on 4 vCPUs (Intel Xeon).", "r²SCAN single point (16 atoms, 392 k-points, spin-polarised): 50 s on 16 vCPUs (AMD EPYC).", "Together these used 55 vCPU-minutes."]}}